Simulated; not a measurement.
{"formula": "Y10Mg3Ru", "space_group": "P6_3/mmc", "property": "Mössbauer parameters", "of": {"nucleus": "99Ru"}, "method": {"name": "r²SCAN", "program": "dft", "known_error": "These runs use the DFT code's usual PAW data, as the ground state did."}, "notes": ["The parameters are for atoms at rest. Velocities are for the γ ray of 89.4 keV. The coupling is eQVzz, for the excited level's tabulated quadrupole moment Q of +231 mb (Stone, IAEA, INDC(NDS)-0833, 2021).", "The hyperfine field rests on the calculated magnetic order, leaves out its orbital and dipolar parts, which can be as large, and isn't given as a value. In our tests on two oxides, with parallel spins, it was 0.9 and 2.9 times the measured one.", "The isomer shift is against Ru metal, from the density at the nucleus by a straight line that is fitted to the measured shifts of 11 sites. Four of those are complex ions, which we calculated in salts of our own choice. We haven't compared this nucleus's calculated couplings with measured ones.", "The gradients are those of the magnetic state, whose order, uneven filling of the orbitals or slight distortion can give a site a gradient or an asymmetry that the structure's symmetry forbids."], "caution": "The crystal's structure or ground state is in some doubt; see the notes after the results.", "structure": {"cell": {"a": 9.752, "c": 10.009}, "sites": [["Y", "2a", 0, 0, 0], ["Y", "6h", 0.5416, 0.0832, 0.25], ["Y", "12k", 0.2116, 0.4232, 0.0607], ["Mg", "6h", 0.8882, 0.7764, 0.25], ["Ru", "2c", "1/3", "2/3", 0.25]], "relaxed_in": "r²SCAN", "starting_structure": "a guess, made by putting other elements into another crystal's structure, and relaxing or resizing it with learned potentials"}, "values": {"sites": {"Ru": {"isomer_shift_mm_per_s": 0.28, "quadrupole_coupling_mm_per_s": 0.79, "Vzz_1e21_V_per_m2": 10.2, "asymmetry": 0.07, "Vzz_axis": "along c", "contact_hyperfine_field_T": null}}}, "ground_state": {"method": "r²SCAN", "program": "dft", "energy_above_hull_meV_per_atom": 18, "magnetic_order": "antiferromagnetic"}, "notes_on_the_results": {"notes": ["At Ru the calculation gives a contact hyperfine field of size 0.6 T.", "By Löwdin's projections in the DFT code, Ru's d orbitals hold 7.65 electrons, and dxy + dx²−y² − (dxz + dyz)/2 − dz² is −0.04, with z along the axis of Vzz. These counts move charge from anions to cations, so they compare only between sites with like neighbours, and to about 0.03 electron. A positive imbalance makes Vzz more positive, but uneven p orbitals, which aren't counted, often outweigh it.", "The remaining notes are on the crystal's structure and ground state.", "DFT often gives a metal weak moments that the real one lacks, so this one's may not be real."]}, "run_times": {"this_property": ["r²SCAN single point with electric field gradients (56 atoms, 64 k-points, spin-polarised): 4.9 min on 16 vCPUs (Intel Xeon).", "r²SCAN single point with electric field gradients on a coarser k-mesh as a check (56 atoms, 36 k-points, spin-polarised): 6.2 min on 16 vCPUs (Intel Xeon).", "r²SCAN single point, 2 runs (56 atoms, 90 k-points, spin-polarised): 28 to 55 min each on 16 vCPUs (Intel Xeon).", "Together these used 25 vCPU-hours."]}}